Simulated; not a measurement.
{"formula": "BaMgZnBi2", "space_group": "P3m1", "property": "optical response and colour of a metal", "method": {"name": "r²SCAN+rVV10", "program": "dft", "known_error": "In our tests on 21 metals, its reflectance near 633 nm missed the measured one by 4 percentage points in the median, but by 19 to 28 in copper, TiN and AuAl₂, and in an earlier test by 38 in VN."}, "notes": ["The spectrum is that of independent particles, without local fields or spin–orbit coupling. The free electrons' damping isn't calculated, but taken as 0.1 eV. The transitions between bands are smeared by 0.1 eV, and their lifetimes, which would smooth peaks and dips, are left out.", "A reflectance is a flat surface's at normal incidence, and the colour is that of its mirror reflection in daylight. They and ε are means over polarisations. The film is free-standing and has that mean ε, and the sunlight is AM1.5G. The sphere is far smaller than the wavelength, and a value for a range is a mean over photon energy."], "caution": "Some of these results are doubtful; see the notes after them.", "values": {"unscreened_plasma_energy_of_free_electrons_eV": null, "polarisation_of_plasmon_and_onset": "none, as they are those of the mean ε", "lowest_plasmon_eV": null, "interband_onset_eV": null, "reflectance_percent": {"450 nm": 47, "550 nm": 43, "633 nm": 44, "650 nm": 44}, "permittivity_at_633_nm": {"ε1": 16, "ε2": 14}, "interband_ε2": {"0.5 eV": 3.1, "0.75 eV": 2.8, "1 eV": 2.9, "1.25 eV": 3.7, "1.5 eV": 5.1, "2 eV": 13, "3 eV": 17, "5 eV": 8.4}, "colour_CIELAB": {"L*": 72, "a*": 2, "b*": -4, "C*": 4}, "sunlight_absorbed_by_an_opaque_piece_percent": 59, "daylight_through_a_10_nm_film_percent": 29, "width_of_hyperbolic_range_eV": 0.0, "absorption_of_a_small_sphere_in_water_um2_per_um3": {"400 to 700 nm": 8.4, "700 to 1350 nm": 1.5}, "mean_interband_ε2_from_800_to_2500_nm": 3.5}, "structure": {"cell": {"a": 4.757, "c": 8.184}, "sites": [["Ba", "1a", 0, 0, 0], ["Mg", "1b", "1/3", "2/3", 0.3815], ["Zn", "1c", "2/3", "1/3", 0.6245], ["Bi", "1b", "1/3", "2/3", 0.7328], ["Bi", "1c", "2/3", "1/3", 0.2722]], "relaxed_in": "r²SCAN+rVV10", "starting_structure": "a calculated one from the Open Quantum Materials Database"}, "ground_state": {"method": "r²SCAN+rVV10", "program": "dft", "energy_above_hull_meV_per_atom": 51, "magnetic_order": "none"}, "notes_on_the_results": {"notes": ["In this method it is a semimetal, whose few free carriers depend on how the Fermi level is smeared. Their plasma energy comes out about 0.3 eV (0.3 across c and 0.1 along c), which is too rough to count as a value, and the plasmon gets none either.", "Up to 8 eV, the mean ε₂ of the transitions between bands has a local peak of 18 at 2.8 eV. It is already over 1 at 0.3 eV, the lowest energy that is looked at, so no onset is given.", "At 633 nm, depending on the polarisation, it reflects 42% across c and 47% along c, a contrast of 5 points.", "The absorption of a small sphere of it in water has no strong, clear peak between 0.5 and 5 eV, but rises to 66 μm² per μm³ by 5 eV. The sphere's plasmon needs ε₁ near −3.5 and a small ε₂.", "From 3.80 eV to 4.31 eV, ε₁ is negative for one polarisation and positive for another. But to count as hyperbolic it has to be larger in size than ε₂ in both, and no such range is 0.05 eV wide. Within that stretch it comes nearest at 4.20 eV, where ε is −2.4 + 13i across c and 3.2 + 17i along c.", "The remaining notes are on the crystal's structure and ground state.", "The ground state's bands, in r²SCAN+rVV10, touch or overlap only slightly, and that functional can close a real gap."]}, "run_times": {"this_property": ["r²SCAN+rVV10 single point with independent-particle optics (5 atoms, 450 k-points, 81 bands, k·p interpolation between the k-points): 70 s on 4 vCPUs (AMD EPYC)."]}}